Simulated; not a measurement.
{"formula": "Y5Mo2O12", "space_group": "Pmn2_1", "property": "piezoelectric response", "method": {"name": "r²SCAN+U (U = 2.7 eV on Mo), from the Berry phases and stresses of strained cells, the Born charges and the vibrations at Γ, at 0 K, with those charges from Berry phases, and with the electronic permittivity in HSE06, in its magnetic order", "program": "dft", "known_error": "In our tests of r²SCAN on three crystals like wurtzite, d₃₃ was 2 to 20% from the measured one, and a soft crystal's coefficients, or those whose electrons' and atoms' parts largely cancel, can be much further off; none of those tests was on a magnet."}, "notes": ["Perturbation theory here doesn't take r²SCAN with spin, so the electronic permittivity, on which k² and g rest in part, is HSE06's. In our tests HSE06's electronic permittivity was 5% below the measured one in MnO, and 7 to 25% below PBEsol+U's in four oxides.", "The coefficients are the independent ones of one domain, in Voigt's notation, with x along a and y in the plane of a and b. e is for a held strain, and d for a free crystal. Both change sign in the inverted crystal.", "The remaining notes are on the crystal's structure and ground state.", "The gap in r²SCAN+U may be too narrow, but a U on Mo or W can also open a gap in a crystal that is really a metal.", "r²SCAN+U can choose the wrong magnetic order, or give one to a crystal that really has none.", "With a U, an order of the d orbitals can distort a crystal far more than it really does."], "caution": "The crystal's structure or ground state is in some doubt; see the notes after the results.", "structure": {"cell": {"a": 11.67, "b": 7.472, "c": 5.772}, "sites": [["Y", "2a", 0, 0.1232, 0], ["Y", "4b", 0.1876, 0.3544, 0.4943], ["Y", "4b", 0.1947, 0.8887, 0.5014], ["Mo", "2a", 0, 0.621, 0.7604], ["Mo", "2a", 0, 0.6279, 0.209], ["O", "2a", 0, 0.4242, 0.9853], ["O", "2a", 0, 0.4377, 0.4829], ["O", "2a", 0, 0.8044, 0.4912], ["O", "2a", 0, 0.8278, 0.9914], ["O", "4b", 0.1531, 0.1207, 0.2496], ["O", "4b", 0.1565, 0.1249, 0.7465], ["O", "4b", 0.1591, 0.6253, 0.2508], ["O", "4b", 0.1685, 0.6265, 0.732]], "relaxed_in": "r²SCAN+U (U = 2.7 eV on Mo)", "starting_structure": "a calculated one from the Open Quantum Materials Database"}, "values": {"largest_longitudinal_e_C_per_m2": 0.23, "largest_longitudinal_d_pC_per_N": 1.2, "largest_shear_d_pC_per_N": 2.8, "size_of_hydrostatic_d_pC_per_N": 0.9, "largest_longitudinal_g_mV_m_per_N": 7.4, "largest_thickness_coupling_k2_percent": 0.1, "largest_shear_thickness_coupling_k2_percent": 0.2, "largest_clamped_film_e31f_C_per_m2": 0.24, "largest_harvesting_figure_GPa": 0.36, "e_C_per_m2": {"e15": 0.01, "e24": 0.01, "e31": 0.27, "e32": -0.13, "e33": 0.23}, "d_pC_per_N": {"d15": 0.2, "d24": 0.2, "d31": 1.2, "d32": -1.5, "d33": 1.2}, "elastic_constants_GPa": {"C11": 287, "C12": 128, "C13": 92.5, "C22": 278, "C23": 110, "C33": 240, "C44": 56.6, "C55": 67.3, "C66": 80.9}}, "ground_state": {"method": "r²SCAN+U", "program": "dft", "energy_above_hull_meV_per_atom": 0, "magnetic_order": "antiferromagnetic"}, "notes_on_the_results": {"notes": ["The longitudinal e is largest in size along c, at +0.23 C/m². Of that, +0.16 comes from the electrons with the atoms held, and +0.07 from the atoms' shifts, to which the vibration at 161 cm⁻¹ (71% Y and 21% Mo, by kinetic energy) gives +0.11.", "A plate's most nearly longitudinal thickness vibration has a coupling k² of up to 0.1%, with the plate's normal along c. Along it, the static permittivity with the cell held is 17.6, and the stiffness against stretching is 240 GPa. A shear thickness vibration's k² is up to 0.2%, with the normal along (x, y, z) = (0.00, 0.59, 0.80). Its motion is along (x, y, z) = (0.00, 0.79, −0.61), with an e of 0.14 C/m² in size and a stiffness at zero field of 72.9 GPa. The static permittivity along that normal is 16.0.", "In a film that its substrate holds in the plane, the transverse coefficient e₃₁,f, which is the charge on its faces for a stretch in the plane, is up to 0.24 C/m² in size, with the film's normal along c. With that normal, e₃₁,f is −0.24 C/m² for a stretch along (x, y, z) = (0.00, 1.00, 0.00), against +0.18 for one across that. Of the −0.24, −0.12 comes from the electrons with the atoms held, and −0.12 from the atoms' shifts, to which the vibration at 161 cm⁻¹ (71% Y and 21% Mo, by kinetic energy) gives −0.09. The harvesting figure e₃₁,f²/ε is up to 0.36 GPa, with the normal along c, where the film's relative permittivity is 17.6.", "In size, the largest longitudinal d is 1.2 pC/N, along c. The largest voltage coefficient g of a plate with electrodes on its faces, which is d over the free crystal's permittivity, both along its normal, is 7.4 mV m/N, along c. The largest shear coefficient of any cut is 2.8 pC/N in size, with the field along c, and the shear in the plane normal to the field. The hydrostatic coefficient, which is the polarisation that an equal pressure on all sides gives, is 0.9 pC/N in size. For a field along the polar axis, in whichever sense gives the larger result, the least of the three principal strain coefficients is −1.2 pC/N.", "For comparison, the crystal was relaxed again and calculated wholly in PBEsol, with a U of 4.38 eV on Mo. Its volume there is 1.6% smaller. Its gap on the k-mesh is then 1.47 eV. That gives a largest longitudinal e of 0.21 C/m² and d of 1.1 pC/N. That relaxation, and any run in PBEsol with phonons or Berry phases, count in this record's times, but not in its values.", "The remaining notes are on the crystal's structure and ground state.", "The crystal's relaxation began in space group Pmmn with 38 atoms in the primitive cell, and didn't keep that symmetry.", "A U works against bonds between atoms of Mo or W, and favours moments in their place: in our tests with r²SCAN, it removed the pairs of MoO₂'s measured structure, and took the real La₂Mo₂O₇ from 9 to 67 meV per atom above the hull. Here such atoms have moments and lie near enough to bond, so those moments, the structure and any gap may be false."]}, "run_times": {"this_property": ["r²SCAN+U finite-difference Γ-point phonons with their ground state (38 atoms, 48 k-points, spin-polarised): 76 min on 16 vCPUs (AMD EPYC).", "r²SCAN+U single point with Berry-phase polarisation, 72 runs (38 atoms, spin-polarised): from 79 s (90 k-points) to 3.7 min (140 k-points) on 16 vCPUs (AMD EPYC), summing to 3.4 h.", "HSE06 single point, 2 runs (38 atoms, 16 k-points, spin-polarised): 21 to 25 min each on 16 vCPUs (AMD EPYC).", "HSE06 DFPT permittivity and Born charges with their ground state (38 atoms, 16 k-points, further k-points of its own for the field's response, spin-polarised): 18 min on 32 vCPUs (AMD EPYC).", "PBEsol+U single point, 2 runs (38 atoms, 16 k-points, spin-polarised): 40 to 54 s each on 4 vCPUs (AMD EPYC).", "PBEsol+U single point (38 atoms, 80 k-points, spin-polarised): 49 s on 16 vCPUs (AMD EPYC).", "PBEsol+U search for the lowest filling of the orbitals (38 atoms, 8 k-points, spin-polarised, light settings): 3.5 min on 4 vCPUs (AMD EPYC).", "PBEsol+U relaxation (38 atoms, 16 k-points, spin-polarised, 9 steps): 73 s on 16 vCPUs (AMD EPYC).", "PBEsol+U single point with band energies, 5 runs (38 atoms, 80 k-points, spin-polarised): from 54 s (bands at 10 k-points) to 2.0 min (bands at 76 k-points) on 16 vCPUs (AMD EPYC), summing to 6.7 min.", "PBEsol+U DFPT Γ-point phonons, permittivity and Born charges with their ground state (38 atoms, 36 k-points, further k-points of its own for the field's response, spin-polarised): 19 min on 16 vCPUs (AMD EPYC).", "PBEsol+U single point with Berry-phase polarisation, 7 runs (38 atoms, 90 k-points, spin-polarised): 61 s to 1.9 min each on 16 vCPUs (AMD EPYC), summing to 11 min.", "Together these used 108 vCPU-hours."]}}